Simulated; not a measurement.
{"formula": "BiCrSnO6", "space_group": "P4_2nm", "property": "piezoelectric response", "method": {"name": "r²SCAN+U (U = 1 eV on Cr), from the Berry phases and stresses of strained cells, the Born charges and the vibrations at Γ, at 0 K, with those charges from Berry phases, and with the electronic permittivity in HSE06, in its magnetic order", "program": "dft", "known_error": "In our tests of r²SCAN on three crystals like wurtzite, d₃₃ was 2 to 20% from the measured one, and a soft crystal's coefficients, or those whose electrons' and atoms' parts largely cancel, can be much further off; none of those tests was on a magnet."}, "notes": ["Perturbation theory here doesn't take r²SCAN with spin, so the electronic permittivity, on which k² and g rest in part, is HSE06's. In our tests HSE06's electronic permittivity was 5% below the measured one in MnO, and 7 to 25% below PBEsol+U's in four oxides.", "The coefficients are the independent ones of one domain, in Voigt's notation, with x along a and y in the plane of a and b. e is for a held strain, and d for a free crystal. Both change sign in the inverted crystal.", "The values leave out spin–orbit coupling.", "The remaining notes are on the crystal's structure and ground state.", "In our tests on oxides, the gap in r²SCAN with a U missed measured ones by 0.5 eV on average, and was about as often too wide as too narrow.", "r²SCAN+U can choose the wrong magnetic order, or give one to a crystal that really has none."], "caution": "Some of these results are doubtful; see the notes after them.", "structure": {"cell": {"a": 4.735, "c": 9.557}, "sites": [["Bi", "2a", 0, 0, 0], ["Cr", "2a", 0, 0, 0.3334], ["Sn", "2a", 0, 0, 0.6674], ["O", "4c", 0.1861, 0.1861, 0.4964], ["O", "4c", 0.1921, 0.1921, 0.1744], ["O", "4c", 0.2016, 0.2016, 0.8306]], "relaxed_in": "r²SCAN+U (U = 1 eV on Cr)", "starting_structure": "a calculated one from the Alexandria database"}, "values": {"largest_longitudinal_e_C_per_m2": 0.08, "largest_longitudinal_d_pC_per_N": 0.4, "largest_shear_d_pC_per_N": 0.6, "size_of_hydrostatic_d_pC_per_N": 0.2, "largest_longitudinal_g_mV_m_per_N": 4.0, "largest_thickness_coupling_k2_percent": 0.0, "largest_shear_thickness_coupling_k2_percent": 0.0, "largest_clamped_film_e31f_C_per_m2": 0.09, "largest_harvesting_figure_GPa": 0.09, "e_C_per_m2": {"e15": 0.04, "e31": 0.07, "e33": -0.08}, "d_pC_per_N": {"d15": 0.4, "d31": 0.3, "d33": -0.4}, "elastic_constants_GPa": {"C11": 235, "C12": 166, "C13": 137, "C33": 412, "C44": 95.0, "C66": 194}}, "ground_state": {"method": "r²SCAN+U", "program": "dft", "energy_above_hull_meV_per_atom": 82, "magnetic_order": "antiferromagnetic"}, "notes_on_the_results": {"notes": ["The longitudinal e is largest in size along c, at −0.08 C/m². Of that, −0.11 comes from the electrons with the atoms held, and +0.03 from the atoms' shifts.", "A plate's most nearly longitudinal thickness vibration has a coupling k² of under 0.1%, however the plate is cut. A shear thickness vibration's k² is under 0.1% in any cut.", "In a film that its substrate holds in the plane, the transverse coefficient e₃₁,f, which is the charge on its faces for a stretch in the plane, is up to 0.09 C/m² in size, with the film's normal along (x, y, z) = (0.21, 0.21, 0.96). With that normal, e₃₁,f is +0.09 C/m² for a stretch along (x, y, z) = (0.71, −0.71, 0.00), against +0.06 for one across that. Of the +0.09, +0.12 comes from the electrons with the atoms held, and −0.03 from the atoms' shifts. The harvesting figure e₃₁,f²/ε is up to 0.09 GPa, with the normal along (x, y, z) = (0.19, 0.19, 0.96), where the film's relative permittivity is 11.2.", "In size, the largest longitudinal d is 0.4 pC/N, along c. The largest voltage coefficient g of a plate with electrodes on its faces, which is d over the free crystal's permittivity, both along its normal, is 4.0 mV m/N, along c. The largest shear coefficient of any cut is 0.6 pC/N in size, with the field along any direction 32° from c, and the shear in a plane that contains the field. The hydrostatic coefficient, which is the polarisation that an equal pressure on all sides gives, is 0.2 pC/N in size. For a field along the polar axis, in whichever sense gives the larger result, the least of the three principal strain coefficients is −0.3 pC/N. That is no further from zero than its error of 0.8 pC/N, so its sign isn't settled.", "No total e here reaches 0.1 C/m², and two programs' values can differ by 0.02 C/m², so e and the figures that follow from it are rough.", "A comparison in PBEsol, with a U of 2.8 eV on Cr, on the crystal relaxed again, gave no result. In PBEsol+U the least direct gap is only 0.25 eV, under our limit of 0.3 eV, below which the response to a field may not be converged. That relaxation, and any run in PBEsol with phonons or Berry phases, count in this record's times, but not in its values.", "The remaining notes are on the crystal's structure and ground state.", "The ground state's band edges weren't searched for again with spin–orbit coupling, so its gap with that may be too wide."]}, "run_times": {"this_property": ["r²SCAN+U finite-difference Γ-point phonons with their ground state (36 atoms, 100 k-points, spin-polarised): 26 min on 16 vCPUs (Intel Xeon).", "r²SCAN+U single point with Berry-phase polarisation, 27 runs (36 atoms, spin-polarised): from 45 s to 7.5 min (both of those: 6×6×6 k-mesh) on 16 vCPUs, summing to 98 min.", "HSE06 single point (36 atoms, 32 k-points, spin-polarised): 2.9 min on 16 vCPUs (Intel Xeon).", "HSE06 DFPT permittivity and Born charges with their ground state (36 atoms, 32 k-points, further k-points of its own for the field's response, spin-polarised): 10 min on 32 vCPUs (AMD EPYC).", "PBEsol+U single point, 2 runs (36 atoms, 32 k-points, spin-polarised): 25 to 29 s each on 4 vCPUs (AMD EPYC).", "PBEsol+U single point, 2 runs (36 atoms, spin-polarised): 32 s (128 k-points) and 32 s (100 k-points) on 16 vCPUs (AMD EPYC).", "PBEsol+U search for the lowest filling of the orbitals (36 atoms, 9 k-points, spin-polarised, light settings): 18 s on 4 vCPUs (AMD EPYC).", "PBEsol+U relaxation (36 atoms, 75 k-points, spin-polarised, 5 steps): 27 s on 16 vCPUs (AMD EPYC).", "PBEsol+U single point with band energies, 2 runs (36 atoms, 100 k-points, spin-polarised): 29 s (bands at 3 k-points) and 50 s (bands at 34 k-points) on 16 vCPUs (AMD EPYC).", "Together these used 40 vCPU-hours."]}}